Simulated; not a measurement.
{"formula": "NaLi2NpBr6", "space_group": "R3", "property": "relaxed structure and formation energy", "method": {"name": "r²SCAN+rVV10", "program": "dft", "known_error": "On compounds of Pa to Cm in our tests, with or without rVV10, it missed over 50 measured formation enthalpies by 0.07 to 0.08 eV per atom and 147 volumes by 2.2% on average."}, "notes": ["A learned potential took the relaxation's first steps, and DFT finished it. No distortion of lower symmetry was looked for, except any that an order of spins or orbitals brings, so the crystal may be unstable against one.", "The values with spin–orbit coupling rest on a further run, with no atom moved and the spins started along c. All the others leave it out. With Pa to Cm we haven't tested the coupling's effect on the formation energy against measurement, and it can differ much between functionals and between programs.", "The hull is built from a list of measured and predicted phases of these elements, in the same method. Most of those were relaxed by a learned potential and then loosely by DFT, which in a few left the potential's cell as it was.", "In our tests the cohesive energies of Th to Cm missed by up to 1 eV per atom.", "A label such as Li1 counts that element's sites, in the structure's order.", "The formation energy is relative to bcc Na, bcc Li, α-Np and solid Br₂.", "Our list of phases has no other structure of this formula, so none was compared.", "A partly filled 5f shell has several states in r²SCAN, and a calculation can end in one that is up to 0.1 eV per atom above the lowest, with another gap and another ranking of the magnetic orders.", "The moments on neptunium are the spins alone, without the orbital moment, which opposes the spin and is usually as large or larger. The real moments on neptunium, and their order, may be quite different, or they may vanish.", "Neptunium has no stable isotope, so this crystal is radioactive.", "Its gap is called direct or indirect in the zone of the magnetic cell, which is twice as large as the crystal's primitive cell and folds its bands. r²SCAN puts the filled 5f levels of neptunium too high and the empty ones too low, so the real gap may be much wider than r²SCAN's, as it was by 1.5 to 2 eV in our tests of three dioxides.", "r²SCAN+rVV10 can choose the wrong magnetic order, or give one to a crystal that really has none."], "structure": {"cell": {"a": 7.042, "c": 19.374}, "sites": [["Na", "3a", 0, 0, 0], ["Li", "3a", 0, 0, 0.1979], ["Li", "3a", 0, 0, 0.698], ["Np", "3a", 0, 0, 0.5057], ["Br", "9b", 0.0326, 0.3404, 0.77], ["Br", "9b", 0.0415, 0.702, 0.2714]], "relaxed_in": "r²SCAN+rVV10", "before_relaxation": {"source": "a calculated one from the Alexandria database", "space_group": "R3", "cell": {"a": 7.152, "c": 19.785}, "sites": [["Na", "3a", 0, 0, 0], ["Li", "3a", 0, 0, 0.1984], ["Li", "3a", 0, 0, 0.6993], ["Np", "3a", 0, 0, 0.5075], ["Br", "9b", 0.0254, 0.3415, 0.7705], ["Br", "9b", 0.0456, 0.7026, 0.2706]]}}, "values": {"formation_energy_eV_per_atom": -1.791, "energy_above_hull_meV_per_atom": 45, "cohesive_energy_eV_per_atom": 3.61, "band_gap_eV": 1.95, "gap_is_direct": true, "least_direct_gap_eV": 1.95, "density_g_per_cm3": 4.51, "volume_Å3_per_atom": 27.73, "magnetic_order": "antiferromagnetic", "kind_of_order_is_decided_in_this_method": true, "net_moment_μB_per_formula_unit": 0.0, "formation_energy_with_spin_orbit_eV_per_atom": -1.765, "band_gap_with_spin_orbit_eV": 1.89, "dimensions_of_bonding": 3, "is_polar": true, "nearest_neighbours_Å": {"Li–Br": 2.67, "Na–Br": 2.88, "Np–Br": 2.88}, "neighbours": {"Na": "6 Br (3 at 2.88 and 3 at 2.98 Å) [NaBr₆ octahedron, angles 80 to 104°]", "Li1": "6 Br (3 at 2.67 and 3 at 2.87 Å) [LiBr₆ octahedron, angles 84 to 94°]", "Li2": "6 Br (3 at 2.68 and 3 at 2.84 Å) [LiBr₆ octahedron, angles 84 to 95°]", "Np": "6 Br (3 at 2.88 and 3 at 2.91 Å) [NpBr₆ octahedron, angles 81 to 100°]", "Br1": "2 Li at 2.68 and 2.87 Å, 1 Np at 2.88 Å and 1 Na at 2.98 Å", "Br2": "2 Li at 2.67 and 2.84 Å, 1 Na at 2.88 Å and 1 Np at 2.91 Å"}, "shortest_distances_of_other_pairs_Å": {"Li–Np": 3.73, "Na–Li": 3.83}, "lowest_mixture_of_other_formulas": [{"formula": "LiBr", "space_group": "Fm-3m", "share_of_atoms": 0.4, "formation_energy_eV_per_atom": -1.736, "structure_is_from": "the Materials Project"}, {"formula": "NpBr3", "space_group": "P6_3/m", "share_of_atoms": 0.4, "formation_energy_eV_per_atom": -1.952, "structure_is_from": "the Materials Project"}, {"formula": "NaBr", "space_group": "Fm-3m", "share_of_atoms": 0.2, "formation_energy_eV_per_atom": -1.8, "structure_is_from": "the Materials Project"}], "energy_above_that_mixture_meV_per_atom": 45}, "notes_on_the_results": {"notes": ["Through its 6 Br, Na shares a face with 1 Li, edges with 3 Li, and corners with 3 Li and 6 Np. Through its 6 Br, Li1 shares a face with 1 Na, edges with 3 Np, and corners with 3 Na and 6 Li (Li–Br–Li 138 to 141°). Through its 6 Br, Li2 shares a face with 1 Np, edges with 3 Na, and corners with 6 Li (Li–Br–Li 138 to 141°) and 3 Np. Through its 6 Br, Np shares a face with 1 Li, edges with 3 Li, and corners with 6 Na and 3 Li."]}, "run_times": {"relaxation_and_ground_state": ["The learned potential PET-OMat, first guess at the structure, which DFT may not use (10 atoms): 7 s on 4 vCPUs (AMD EPYC).", "r²SCAN+rVV10 single point, 3 runs (10 atoms, spin-polarised): from 54 s (50 k-points, light settings) to 8.6 min (50 k-points) on 4 vCPUs (Intel Xeon), summing to 10 min.", "r²SCAN+rVV10 single point, 5 runs (spin-polarised): from 21 s (20 atoms, 32 k-points, light settings) to 17 min (20 atoms, 72 k-points) on 16 vCPUs, summing to 25 min.", "r²SCAN+rVV10 relaxation, with its SCF unconverged, 3 runs (spin-polarised): from 3.0 min (20 atoms, 36 k-points) to 5.4 min (20 atoms, 18 k-points) on 16 vCPUs, summing to 12 min.", "r²SCAN+rVV10 relaxation, 2 runs (spin-polarised, 7 steps): 7.2 min (10 atoms, 50 k-points) and 18 min (20 atoms, 18 k-points) on 16 vCPUs (Intel Xeon).", "r²SCAN+rVV10 relaxation (20 atoms, 36 k-points, spin-polarised, 7 steps): 18 min on 32 vCPUs (Intel Xeon).", "r²SCAN+rVV10 single point with band energies, 3 runs (20 atoms, spin-polarised): from 11 min (12 k-points, bands at 13 k-points) to 19 min (72 k-points, bands at 36 k-points) on 16 vCPUs (Intel Xeon), summing to 47 min.", "r²SCAN+rVV10+SOC single point with band energies (20 atoms, 12 k-points, bands at 13 k-points): 20 min on 16 vCPUs (Intel Xeon).", "Together these used 44 vCPU-hours."]}}